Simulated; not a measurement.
{"formula": "CuZn2InSe4", "space_group": "I-42m", "property": "point defect", "of": {"defect": "In vacancy"}, "method": {"name": "HSE06 supercell at one k-point, with the atoms held where r²SCAN left them after a search in PBEsol, and corrected for its size", "program": "VASP 6.6.1, with our DFT code for the band gap and the permittivities, our DFT code for the step to the valence-band top, and pydefect 0.10.1 for the correction", "known_error": "This sort of defect wasn't checked systematically, but donors' levels deeper than 0.1 eV were 0.3 eV from measured ones on average, and anion vacancies' 0.5 eV. Any check of this hybrid's levels against measurement, here or in the notes, used r²SCAN's step from the supercell's highest filled level to the valence-band top. None was repeated with the hybrid's own step, which is used here. That step is calculated in our DFT code, and is taken to be the same in VASP."}, "notes": ["Charges from +3 to −3 were calculated, in a supercell of 48 atoms whose images lie 10.7 Å apart. There, at one mean-value k-point, away from Γ, VASP relaxed 36 defect structures with PBEsol, and then, with r²SCAN, the best at each charge that the defect held. A relaxation stops, often at its first step in the second functional, once it is predicted to gain under 4 meV more in the first or 8 meV in the second, and that gain is counted. One that runs out of steps may have up to 50 meV left. The size correction (after Kumagai and Oba) uses a static permittivity of 11.0 to 11.2 by axis.", "At a charge of −1 or above, the vacancy's holes can bond the anions around it in many ways. So further starting structures brought those anions together, or moved one towards the empty site. The most promising new structures, if any, were also relaxed in r²SCAN, and count where it finds them clearly lower. A still lower one isn't ruled out.", "The remaining notes are on the crystal's structure and ground state.", "r²SCAN puts Cu's and Ag's filled d levels too high, so such a compound's gap is typically 0.6 to 1.1 eV too narrow, and can close."], "caution": "Some of these results are doubtful; see the notes after them.", "values": {"host_band_gap_eV": 1.43, "stable_charges": null, "transition_levels": [{"charges": "+2/+1", "above_valence_band_eV": null, "below_conduction_band_eV": null}, {"charges": "+1/0", "above_valence_band_eV": null, "below_conduction_band_eV": null}, {"charges": "0/-1", "above_valence_band_eV": 0.56, "below_conduction_band_eV": 0.87}, {"charges": "-1/-2", "above_valence_band_eV": null, "below_conduction_band_eV": null}, {"charges": "-2/-3", "above_valence_band_eV": null, "below_conduction_band_eV": null}]}, "structure": {"cell": {"a": 5.735, "c": 11.497}, "sites": [["Cu", "2a", 0, 0, 0], ["Zn", "4d", 0, 0.5, 0.25], ["In", "2b", 0, 0, 0.5], ["Se", "8i", 0.2356, 0.2356, 0.1284]], "relaxed_in": "r²SCAN", "starting_structure": "a calculated one from the Materials Project"}, "ground_state": {"method": "r²SCAN", "program": "our DFT code", "energy_above_hull_meV_per_atom": 5, "magnetic_order": "none"}, "notes_on_the_results": {"notes": ["VASP then ran HSE06 on seven of the defect's structures and on the perfect cell, with the atoms held. Those are the states that were stable in r²SCAN or might become so, and the hybrid hasn't tested any other charge. The valence-band top is the perfect cell's highest level, moved by HSE06's own step from its k-point to the true top, and the gap of 1.4 eV is HSE06's by our DFT code. The step from the perfect cell's highest filled level to the valence-band top is 0.30 eV, by two HSE06 runs in our DFT code on r²SCAN's structures: the perfect supercell at its one k-point, and the crystal's own cell on a k-mesh. Having only one k-point shifts that level, usually downwards through the exact exchange, and counting the step from it cancels that error.", "The study in r²SCAN has these doubts. The closed shell at a charge of +1 came out unstable beside a stable open one, from whose structure it wasn't started. So a lower form or spin of it may have been missed, and its energy and levels aren't settled. That charge may be the lowest in mid-gap, so the energy there isn't settled. With the Fermi level at the conduction-band bottom, Zn on In's site and a distant vacancy of Zn together cost 1.4 eV less, so there this vacancy may turn into such a pair. The hybrid ran only on its structures, so a level beside a charge of +1 isn't settled here either.", "The level (0/−1) lies 0.56 eV above the valence-band top and 0.87 eV below the conduction-band bottom.", "At a charge of −3, its 4 nearest Se (at first 2.60 Å away) move about 0.2 Å inwards. At a charge of −2, with one unpaired electron and 73% of the atoms' spin on two Se and two Cu, its 4 nearest Se (at first 2.60 Å away) move about 0.2 Å inwards. At a charge of −1, with two unpaired electrons and 80% of the atoms' spin on four Se and four Cu, its 4 nearest Se (at first 2.60 Å away) move about 0.2 Å inwards. At a charge of 0, with one unpaired electron and 79% of the atoms' spin on two Se and two Cu, its 4 nearest Se (at first 2.60 Å away) move by 0.1 to 0.7 Å inwards, and two Se have formed a bond of 2.46 Å. At a charge of +1, one Se atom nearby moves 3.1 Å, into the empty site, and then has 3 Se at 2.58 to 2.65 Å.", "Each charge's spin was chosen at a k-point that splits degenerate levels, and in PBEsol unless another came close there, so a higher one may be the true one. At a charge of +1 it has in effect become Se on In's site beside a vacancy of Se. No barrier to that change was calculated, so a plain vacancy may persist, with other levels. Only the nearest neighbours are listed, so longer bonds may be left out.", "The charge −1 is stable by only 0.09 eV, which is within this method's error, so it may not be stable at all.", "Separate calculations, on this crystal or similar ones, suggest that, at a charge of 0, −1, −2 or −3, the vacancy may have a lower structure than this search found, in which an atom of another element has left its own site for the empty one. So the values that this is estimated to change most aren't given, and others may be off by some tenths of an eV. The other values and notes are for the structures that were found, which may persist behind a barrier that wasn't calculated."]}, "run_times": {"this_property": ["Our DFT code, r²SCAN single point (8 atoms, 75 k-points): 10 s on 4 vCPUs (AMD EPYC).", "Our DFT code, HSE06 single point (8 atoms, 75 k-points): 33 s on 16 vCPUs (AMD EPYC).", "Our DFT code, r²SCAN single point with band energies (8 atoms, 5×5×5 k-mesh, bands at 4 k-points): 12 s on 4 vCPUs (AMD EPYC).", "Our DFT code, r²SCAN DFPT Γ-point phonons, permittivity and Born charges with their ground state (8 atoms, 200 k-points, further k-points of its own for the field's response): 70 s on 16 vCPUs (AMD EPYC).", "pydefect, finite-size charge corrections, 55 runs: 2 to 4 s each on 4 vCPUs, summing to 2.1 min.", "Our DFT code, HSE06 single point of the perfect supercell for the step to the valence-band top (48 atoms, 1 k-point): 12 s on 16 vCPUs (Intel Xeon).", "Our DFT code, HSE06 single point with band edges for the step to the valence-band top (8 atoms, 125 k-points): 14 s on 16 vCPUs (Intel Xeon).", "Its runs, timed or not, include those on the perfect crystal, and the semilocal search for the defect's structures."]}}